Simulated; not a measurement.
{"formula": "Li3HoEr2Se6", "space_group": "C2/m", "property": "band gap", "method": {"name": "HSE06, without phonons or spin–orbit coupling", "program": "our DFT code", "known_error": "In our tests on six semiconductors with 4f electrons in the core, HSE06's gap was narrower than the measured one, mostly an edge of absorption, by 0.35 eV on average and by up to 0.6."}, "notes": ["HSE06's band edges were sought on its k-mesh, at points where the ground state's bands lie at or near their edges, and where its own levels pointed to a narrower gap. So a place that symmetry doesn't fix is usually taken from those bands, and is only rough.", "Real 4f levels can lie within the gap, and absorb light below it.", "Coordinates of k are in the reciprocal axes of the conventional cell.", "The remaining notes are on the crystal's structure and ground state.", "Ho and Er are calculated as trivalent, with their 4f electrons held in the core, so those moments and levels are left out. Their PAW files are pslibrary's, regenerated with an added f projector that was set by agreement with VASP."], "values": {"band_gap_eV": 2.41, "gap_type": "indirect", "valence_top_at": "near k = (0, 0.22, 0)", "conduction_bottom_at": "zone-boundary point k = (0, 1, 0)", "least_direct_gap_eV": 3.01, "least_direct_gap_at": "near k = (0, 0.78, 0)"}, "structure": {"cell": {"a": 6.97, "b": 12.071, "c": 6.881, "beta": 109.73}, "sites": [["Li", "2a", 0, 0, 0], ["Li", "4g", 0, 0.3336, 0], ["Ho", "2d", 0, 0.5, 0.5], ["Er", "4h", 0, 0.1667, 0.5], ["Se", "4i", 0.2488, 0, 0.7498], ["Se", "8j", 0.2495, 0.1672, 0.2503]], "relaxed_in": "r²SCAN", "starting_structure": "a calculated one from the Alexandria database"}, "ground_state": {"method": "r²SCAN", "program": "our DFT code", "energy_above_hull_meV_per_atom": 0, "band_gap_eV": 2.02, "magnetic_order_without_4f_moments": "none"}, "run_times": {"this_property": ["Our DFT code, HSE06 single point with band energies (12 atoms, 36 k-points, bands at 3 k-points): 3.2 min on 16 vCPUs (Intel Xeon)."]}}